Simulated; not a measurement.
{"formula": "FeCoSi", "space_group": "P-62m", "property": "electric field gradients and quadrupole couplings", "method": {"name": "r²SCAN", "program": "dft", "known_error": "In our tests on 74 crystals, none a known magnet or with a U, 83 quadrupole couplings lay typically 10% from the measured ones, but small ones can be far off, and in four salts with nearly degenerate d orbitals Fe's Mössbauer splittings were mostly 1.6 to 3 times too large."}, "notes": ["The gradients are for atoms at rest. Vzz is the tensor's principal value of largest size. A coupling is the size of eQVzz/h, for the isotope's tabulated quadrupole moment Q (Stone, IAEA, INDC(NDS)-0833, 2021). A site's number counts its element's sites in the structure's order.", "The gradients are those of the magnetic state, whose order, uneven filling of the orbitals or slight distortion can give a site a gradient or an asymmetry that the structure's symmetry forbids. Where it makes a site's atoms differ, the largest is given. An NQR line leaves out the hyperfine field of that order, which would split it.", "The remaining notes are on the crystal's structure and ground state.", "r²SCAN puts the magnetic metals Cr, Fe and Co too low in energy beside many of their compounds, so one that has been made can seem unstable, most of all where that element is among its competing phases.", "r²SCAN can give a metal moments that are too large, or that the real one lacks, and can choose the wrong order."], "caution": "Some of these results are doubtful; see the notes after them.", "values": {"sites": {"Fe": {"Vzz_1e21_V_per_m2": 1.27, "asymmetry": 0.58}, "Co": {"Vzz_1e21_V_per_m2": -0.72, "asymmetry": 0.0, "Vzz_axis": "at right angles to c", "isotope": "59Co", "quadrupole_coupling_size_MHz": 7.29, "highest_NQR_line_MHz": 1.56}, "Si1": {"Vzz_1e21_V_per_m2": -2.67, "asymmetry": 0.0}, "Si2": {"Vzz_1e21_V_per_m2": 2.59, "asymmetry": 0.0}}}, "structure": {"cell": {"a": 5.916, "c": 3.375}, "sites": [["Fe", "3f", 0.4139, 0, 0], ["Co", "3g", 0.7457, 0, 0.5], ["Si", "1a", 0, 0, 0], ["Si", "2d", "1/3", "2/3", 0.5]], "relaxed_in": "r²SCAN", "starting_structure": "a calculated one from the Open Quantum Materials Database"}, "ground_state": {"method": "r²SCAN", "program": "dft", "energy_above_hull_meV_per_atom": 109, "magnetic_order": "ferromagnetic"}, "notes_on_the_results": {"notes": ["Among the atoms of Co, Vzz lies along 3 different directions.", "By Löwdin's projections, Co's d orbitals hold 8.02 electrons, and dxy + dx²−y² − (dxz + dyz)/2 − dz² is −0.04, with z along the axis of Vzz. These counts move charge from anions to cations, so they compare only between sites with like neighbours, and to about 0.03 electron. A positive imbalance makes Vzz more positive, but uneven p orbitals, which aren't counted, often outweigh it.", "At Fe, Si1 and Si2, a coarser mesh of k-points may change the gradient by up to a quarter, or by 0.04 × 10²¹ V/m² where it is small."]}, "run_times": {"this_property": ["r²SCAN single point with electric field gradients, 2 runs (9 atoms, spin-polarised): 54 s (2,299 k-points) and 98 s (4,704 k-points) on 16 vCPUs (AMD EPYC).", "r²SCAN single point (9 atoms, 1,215 k-points, spin-polarised): 2.0 min on 4 vCPUs (AMD EPYC).", "Together these used 48 vCPU-minutes."]}}